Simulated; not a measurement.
{"material": "amorphous SiO₂/largely crystalline HfO₂ with an oxide layer of Tm, at 3.6×10¹⁴ cations/cm²", "family": "thinner and thicker dipole layers between amorphous silica and largely crystalline hafnia", "design": {"dopant": "Tm", "codopant": null, "share": 50, "cations": 4}, "added_cations_1e14_per_cm2": {"Tm": 3.63}, "method": "Learned potentials made this structure. NEP89 quenched the two films, and PET-MAD relaxed them, and then, with every mass set to 25 u, melted the middle of the stack at 5000 K, held it at 3200 K for 4.5 ps, cooled it to 1400 K in 9 ps and then to 100 K, and relaxed it. r²SCAN in our DFT code at 500 eV (PAW, Γ point, dipole correction) then relaxed it for up to 12 steps, towards 0.12 eV/Å. Atoms tagged 0 stayed where the potentials put them, and those tagged 2 moved as one body. The undoped stacks' and crystalline oxides' values were calculated beforehand in our DFT code, with the same PAW files. A threshold shift is the vacuum step of a blank, which is the same stack with a layer of HfO₂, less this stack's. The learned potential is poor for open 4f shells, so it melted Lu in place of Tm, and only the DFT relaxation tells the two apart. There Tm is trivalent, with its 4f electrons held in the core, so their levels are left out of the gap. The blank's layer has as many cations as this one. What HSE06 adds to the blank is taken from a blank with eight. No cell was tested for whether bonds still join the silica to the hafnia.", "check_against_measurements": "At this dose the method failed its check. With La, Al and Y, mean shifts from the blank were 0.165 V off, where predicting no shift gives 0.166, though the three came out in the measured order. From the stack with no layer, which wasn't the check's zero, they were 0.05 V off. The measured values were interpolated or scaled from other doses, and the other elements and quantities are unchecked at this one. No measured shift was compared for Tm.", "limits": "There is no silicon channel, gate metal or fixed charge, and the layer was put at the interface by hand. The potentials have no explicit long-range electrostatics. PET-MAD's energies favour large dipoles more than r²SCAN's do, so it probably exaggerates differences between layers. The slab's free faces can set its gap. The melt's height is fixed by an assumed volume for each oxide, which the added thickness mostly repeats.", "note": "This is one small glass. Its step scatters from glass to glass by 0.6 to 1.2 V, depending on the layer, so only the mean of many is a prediction. A state's shares are as our DFT code divides it among the atoms, and another division would give other shares.", "caution": "Some of these results are doubtful; see the notes after them.", "zero_of_the_shifts": "The blank only adds HfO₂ to HfO₂, which should shift nothing, yet its vacuum step lies 0.21 ± 0.05 V from that of the stack with no layer, for an unknown cause. So the zero of these shifts is unsure by about that much, and those from the blank were mostly more negative than the measured ones. This layer's mean shift is negative from the blank and positive from the stack with no layer, so the calculation doesn't show which way it moves a threshold.", "threshold_shift_of_all_cells_V": {"mean": -0.012, "standard_error": 0.068, "cells": 128, "mean_from_the_stack_with_no_layer": 0.201}, "r2SCAN": {"vacuum_step_hafnia_less_silica_eV": -3.03, "slab_gap_eV": 2.726, "highest_filled_state_shares": {"O": 0.95, "Si": 0.03, "Hf": 0.0, "Tm": 0.02}, "lowest_empty_state_shares": {"O": 0.4, "Si": 0.0, "Hf": 0.6, "Tm": 0.0}, "threshold_shift_V": 0.714, "largest_force_left_eV_per_angstrom": 0.157, "dopants": {"Tm": {"effective_coordination_number": 5.34, "oxygen_bond_angstrom": 2.199, "share_of_its_oxygens_on_Si": 0.64, "share_of_its_oxygens_on_Hf": 0.68}}, "Si_O_Si_bridges": 37, "oxygens_on_one_Si": 23, "O_O_bonds": 0}, "structure_from_the_learned_potentials": {"cell_angstrom": [10.5, 10.5, 28.0], "elements": "O O Si O Si O O O O O Si Si O O O O O O O Si O O Si O O O O O Si O O O O Si O Si O Si O O Si O O O Si O O O Si O Si Si Si Si Si O O O O O O O O O Si Si Si Si O Si O Si Hf O O O Hf Hf O O O O O O Hf Hf O O O O O O O O O O O O O O O Hf Hf O O Hf Hf O O Hf Hf O O O Hf O O Hf Hf Hf O Hf O O O O O Hf O O Hf Hf O Hf O O O O Hf Hf O O Hf Hf Tm O Tm O O O O O Tm Tm", "tags": "0001001101111000001110110011010100000101011001001011111111001111100000001122122121212221211112212222221121111222212211221121211222112111121211121111111111", "positions_angstrom": [[3.497, 2.172, 6.423], [4.709, 10.22, 8.75], [0.591, 2.062, 8.785], [7.434, 2.572, 9.453], [2.102, 1.363, 6.433], [1.678, 7.81, 5.325], [0.576, 1.964, 10.442], [7.008, 8.331, 15.322], [9.574, 1.588, 8.441], [8.788, 0.65, 10.698], [6.019, 3.339, 9.419], [1.139, 3.728, 14.276], [5.518, 3.269, 11.0], [1.025, 2.388, 5.767], [9.637, 4.157, 6.516], [4.038, 8.484, 5.977], [7.383, 0.137, 8.392], [5.687, 0.768, 6.583], [4.783, 8.468, 10.661], [6.464, 6.781, 15.417], [0.206, 5.805, 10.027], [10.448, 8.305, 9.058], [4.446, 10.083, 10.366], [1.887, 4.498, 15.47], [1.365, 6.654, 7.705], [8.922, 6.267, 8.136], [8.599, 7.309, 10.622], [2.324, 7.825, 10.006], [2.509, 8.99, 6.083], [9.596, 8.416, 15.596], [2.26, 10.498, 5.558], [2.946, 10.375, 10.792], [4.19, 7.248, 8.353], [8.236, 1.189, 9.26], [9.948, 6.637, 5.79], [6.011, 10.142, 7.724], [7.526, 5.428, 6.096], [3.951, 7.244, 9.958], [5.747, 3.474, 6.497], [3.118, 9.576, 13.653], [4.978, 2.168, 7.037], [1.373, 4.304, 12.847], [10.1, 3.42, 14.797], [4.911, 2.234, 8.68], [9.001, 5.64, 6.644], [8.459, 8.206, 13.141], [5.216, 6.1, 6.457], [1.629, 1.094, 7.981], [10.051, 1.264, 11.541], [0.963, 3.523, 8.144], [8.387, 8.822, 14.602], [9.653, 6.857, 9.458], [5.376, 1.989, 12.065], [4.461, 4.956, 17.858], [9.205, 7.113, 12.135], [3.768, 5.806, 10.566], [3.466, 8.819, 16.416], [5.067, 6.701, 14.669], [6.573, 4.87, 8.55], [2.074, 9.091, 7.635], [0.276, 7.502, 12.148], [6.58, 2.183, 13.214], [0.307, 0.184, 12.533], [5.472, 0.596, 11.203], [0.684, 8.652, 15.894], [6.244, 4.941, 6.943], [4.938, 7.596, 6.985], [1.471, 7.997, 8.631], [6.199, 8.6, 7.257], [1.042, 6.544, 6.106], [1.518, 5.007, 5.823], [0.704, 3.779, 6.542], [9.798, 7.062, 18.592], [7.575, 5.622, 15.104], [6.401, 6.599, 20.86], [9.901, 4.076, 20.67], [9.821, 1.644, 18.34], [8.15, 5.483, 21.152], [8.146, 9.363, 22.606], [8.104, 0.787, 19.106], [6.4, 4.074, 20.668], [1.35, 6.195, 18.885], [2.9, 6.598, 20.862], [1.513, 7.444, 15.217], [4.65, 5.484, 21.152], [1.149, 0.236, 21.138], [8.153, 6.924, 22.672], [2.787, 7.251, 12.673], [9.899, 1.355, 20.852], [4.699, 8.774, 18.51], [8.322, 10.494, 14.53], [4.05, 1.894, 13.029], [4.607, 1.13, 18.965], [4.648, 9.364, 22.61], [4.65, 6.923, 22.675], [5.066, 0.389, 15.167], [6.397, 9.327, 20.656], [4.648, 4.11, 22.621], [9.9, 6.601, 20.85], [4.648, 1.668, 22.667], [9.9, 9.33, 20.654], [6.401, 8.073, 22.243], [1.354, 4.826, 17.312], [3.103, 1.116, 16.824], [2.9, 9.324, 20.656], [6.618, 2.142, 18.771], [3.332, 7.692, 14.436], [5.805, 3.987, 17.694], [7.515, 3.119, 15.605], [1.149, 5.484, 21.151], [9.9, 8.071, 22.237], [1.151, 4.11, 22.623], [1.149, 1.667, 22.669], [8.098, 5.831, 19.002], [2.9, 8.073, 22.243], [2.899, 1.35, 20.851], [6.42, 1.004, 17.122], [6.876, 1.345, 15.087], [9.9, 2.817, 22.25], [6.399, 2.816, 22.248], [0.861, 3.078, 18.112], [2.642, 1.963, 18.607], [8.148, 4.11, 22.624], [1.605, 2.102, 14.385], [2.898, 4.074, 20.667], [9.686, 1.215, 16.487], [8.902, 5.617, 12.625], [4.648, 0.234, 21.136], [1.145, 6.922, 22.672], [6.399, 1.351, 20.854], [10.265, 1.17, 14.54], [7.806, 4.768, 17.05], [8.149, 1.668, 22.671], [2.983, 7.709, 18.068], [9.861, 5.546, 17.162], [3.262, 3.841, 17.997], [8.308, 3.143, 18.23], [1.148, 9.362, 22.609], [3.202, 0.833, 14.454], [8.149, 0.237, 21.137], [1.01, 10.13, 15.253], [9.434, 2.178, 12.759], [4.657, 10.384, 17.185], [2.9, 2.816, 22.246], [1.736, 5.774, 11.432], [6.346, 6.431, 17.029], [6.557, 7.612, 18.864], [1.114, 0.705, 19.004], [3.443, 6.044, 17.01], [8.432, 8.361, 18.36], [4.689, 5.975, 19.097], [0.93, 8.348, 17.532], [8.346, 3.966, 13.623], [1.758, 9.087, 11.944]]}, "structure_after_r2SCAN": {"cell_angstrom": [10.5, 10.5, 28.0], "elements": "O O Si O Si O O O O O Si Si O O O O O O O Si O O Si O O O O O Si O O O O Si O Si O Si O O Si O O O Si O O O Si O Si Si Si Si Si O O O O O O O O O Si Si Si Si O Si O Si Hf O O O Hf Hf O O O O O O Hf Hf O O O O O O O O O O O O O O O Hf Hf O O Hf Hf O O Hf Hf O O O Hf O O Hf Hf Hf O Hf O O O O O Hf O O Hf Hf O Hf O O O O Hf Hf O O Hf Hf Tm O Tm O O O O O Tm Tm", "tags": "0001001101111000001110110011010100000101011001001011111111001111100000001122122121212221211112212222221121111222212211221121211222112111121211121111111111", "positions_angstrom": [[3.497, 2.172, 6.423], [4.709, 10.22, 8.75], [0.591, 2.062, 8.785], [7.435, 2.572, 9.466], [2.102, 1.363, 6.433], [1.678, 7.81, 5.325], [0.609, 1.969, 10.425], [7.246, 8.505, 15.384], [9.574, 1.588, 8.441], [8.803, 0.658, 10.704], [6.028, 3.358, 9.371], [1.35, 3.836, 14.062], [5.5, 3.364, 10.93], [1.025, 2.388, 5.767], [9.637, 4.157, 6.516], [4.038, 8.484, 5.977], [7.383, 0.137, 8.392], [5.687, 0.768, 6.583], [4.765, 8.538, 10.692], [6.659, 6.981, 15.182], [0.153, 5.84, 10.039], [10.448, 8.305, 9.058], [4.474, 10.157, 10.358], [2.183, 4.767, 15.079], [1.365, 6.654, 7.705], [8.922, 6.267, 8.136], [8.569, 7.423, 10.578], [2.342, 7.865, 10.01], [2.509, 8.99, 6.083], [9.852, 8.631, 15.45], [2.26, 10.498, 5.558], [2.983, 10.494, 10.772], [4.19, 7.248, 8.353], [8.236, 1.189, 9.26], [9.948, 6.637, 5.79], [6.011, 10.142, 7.724], [7.526, 5.428, 6.096], [3.985, 7.303, 9.954], [5.747, 3.474, 6.497], [3.347, 9.596, 13.538], [4.978, 2.168, 7.037], [1.436, 4.215, 12.558], [10.319, 3.618, 14.646], [4.911, 2.234, 8.68], [9.001, 5.64, 6.644], [8.488, 8.352, 13.111], [5.216, 6.1, 6.457], [1.629, 1.094, 7.981], [10.083, 1.282, 11.496], [0.963, 3.523, 8.144], [8.564, 9.022, 14.55], [9.625, 6.895, 9.44], [5.413, 2.084, 11.968], [4.92, 5.428, 17.475], [9.237, 7.296, 12.064], [3.809, 5.89, 10.609], [3.621, 9.242, 16.224], [5.354, 6.98, 14.301], [6.573, 4.87, 8.55], [2.074, 9.091, 7.635], [0.297, 7.688, 12.065], [6.675, 2.327, 13.038], [0.374, 0.251, 12.506], [5.533, 0.663, 11.153], [0.901, 8.935, 15.85], [6.244, 4.941, 6.943], [4.938, 7.596, 6.985], [1.471, 7.997, 8.631], [6.199, 8.6, 7.257], [1.042, 6.544, 6.106], [1.518, 5.007, 5.823], [0.704, 3.779, 6.542], [10.072, 7.439, 18.316], [7.812, 5.864, 14.951], [6.709, 7.048, 20.572], [10.209, 4.525, 20.382], [10.186, 2.046, 18.133], [8.459, 5.933, 20.864], [8.454, 9.812, 22.318], [8.446, 1.161, 18.842], [6.709, 4.524, 20.38], [1.663, 6.604, 18.577], [3.208, 7.048, 20.574], [1.753, 7.566, 15.535], [4.958, 5.934, 20.864], [1.457, 0.685, 20.85], [8.462, 7.373, 22.384], [2.709, 7.241, 12.815], [10.208, 1.805, 20.564], [4.935, 9.084, 18.283], [8.5, 10.672, 14.464], [4.123, 1.982, 12.957], [4.909, 1.526, 18.733], [4.956, 9.813, 22.322], [4.958, 7.372, 22.387], [5.267, 0.574, 15.01], [6.706, 9.776, 20.368], [4.956, 4.559, 22.333], [10.208, 7.05, 20.562], [4.956, 2.117, 22.379], [10.209, 9.779, 20.366], [6.709, 8.523, 21.954], [1.7, 5.289, 16.896], [3.367, 1.482, 16.619], [3.208, 9.774, 20.368], [6.926, 2.464, 18.468], [3.508, 7.768, 14.419], [6.173, 4.265, 17.532], [7.742, 3.3, 15.406], [1.457, 5.933, 20.863], [10.209, 8.521, 21.949], [1.459, 4.559, 22.335], [1.458, 2.117, 22.381], [8.336, 6.196, 18.703], [3.208, 8.522, 21.955], [3.207, 1.8, 20.562], [6.689, 1.238, 16.916], [7.042, 1.545, 14.866], [10.208, 3.266, 21.962], [6.708, 3.266, 21.96], [1.212, 3.532, 17.763], [2.976, 2.488, 18.31], [8.457, 4.559, 22.336], [1.801, 2.235, 14.29], [3.206, 4.524, 20.379], [10.02, 1.399, 16.366], [9.019, 5.791, 12.55], [4.956, 0.684, 20.848], [1.453, 7.372, 22.384], [6.708, 1.8, 20.566], [10.457, 1.354, 14.411], [8.15, 5.037, 16.848], [8.458, 2.117, 22.382], [3.186, 8.06, 17.826], [10.147, 5.897, 16.92], [3.652, 4.313, 17.597], [8.669, 3.48, 17.988], [1.457, 9.812, 22.321], [3.335, 0.865, 14.378], [8.458, 0.687, 20.849], [1.293, 10.302, 15.062], [9.515, 2.256, 12.694], [4.894, 10.723, 17.023], [3.208, 3.266, 21.958], [1.749, 5.875, 11.374], [6.316, 6.54, 16.769], [6.79, 7.953, 18.553], [1.475, 1.19, 18.769], [3.756, 6.487, 16.649], [8.668, 8.7, 18.115], [4.951, 6.355, 18.819], [1.077, 8.879, 17.503], [8.513, 4.088, 13.442], [1.862, 9.164, 11.932]]}, "notes_on_the_results": {"known_limit": "Where our DFT code holds a lanthanide's 4f shell in the core, it uses pslibrary's PAW files with an added f projector. That projector was set by agreement with VASP, so a repeat in VASP isn't wholly independent. "}, "run_times": ["melt and quench of 2 cells with the learned potential PET-MAD, 64 runs (154 atoms): 1,906 to 5,126 s each on 4 vCPUs (AMD EPYC, Intel Xeon).", "r²SCAN relaxation in our DFT code, 128 runs (154 atoms): 114 to 823 s each on 16 vCPUs (AMD EPYC, Intel Xeon).", "HSE06 single point in our DFT code, 4 runs (154 atoms): 477 to 564 s each on 16 vCPUs (AMD EPYC)."]}